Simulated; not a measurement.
{"formula": "HfNb3O6", "space_group": "R-3", "property": "relaxed structure and formation energy", "method": {"name": "r²SCAN", "program": "dft", "known_error": "On oxides and halides in our tests, it missed measured formation enthalpies by 0.07 eV per atom and volumes by 1% on average. Its competing phases and elements may have used one too. Put on one zero, their energies agreed within 0.13 meV per atom in nine of ten, but about one magnetic run in fifty ended in another state."}, "notes": ["A learned potential took the relaxation's first steps, and DFT finished it. No distortion of lower symmetry was looked for, except any that an order of spins or orbitals brings, so the crystal may be unstable against one.", "The values with spin–orbit coupling rest on a further run, with no atom moved. All the others leave it out.", "The hull is built from a list of measured and predicted phases of these elements, in the same method. Most of those were relaxed by a learned potential and then loosely by DFT, which in a few left the potential's cell as it was.", "In our tests the cohesive energies of 22 transition metals missed by 0.4 eV per atom on average, and a compound carries its elements' errors in proportion.", "A label such as O1 counts that element's sites, in the structure's order.", "The formation energy is relative to hcp Hf, bcc Nb and O₂ molecules.", "Our list of phases has no other structure of this formula, so none was compared.", "The gap in r²SCAN is typically 20 to 30% too narrow, by our tests."], "structure": {"cell": {"a": 8.152, "c": 14.552}, "sites": [["Hf", "6c", 0, 0, 0.2246], ["Nb", "18f", 0.0212, 0.2101, 0.4226], ["O", "18f", 0.0223, 0.2041, 0.6726], ["O", "18f", 0.0818, 0.5043, 0.8306]], "relaxed_in": "r²SCAN", "before_relaxation": {"source": "a guess, made by putting other elements into another crystal's structure, and relaxing or resizing it with learned potentials", "space_group": "R-3", "cell": {"a": 8.144, "c": 14.609}, "sites": [["Hf", "6c", 0, 0, 0.226], ["Nb", "18f", 0.0228, 0.2105, 0.4227], ["O", "18f", 0.0233, 0.2059, 0.6729], ["O", "18f", 0.0819, 0.4974, 0.8327]]}}, "values": {"formation_energy_eV_per_atom": -2.894, "energy_above_hull_meV_per_atom": 0, "cohesive_energy_eV_per_atom": 7.16, "band_gap_eV": 1.27, "gap_is_direct": false, "least_direct_gap_eV": 1.5, "density_g_per_cm3": 6.58, "volume_Å3_per_atom": 13.96, "magnetic_order": "none", "formation_energy_with_spin_orbit_eV_per_atom": -2.893, "band_gap_with_spin_orbit_eV": 1.27, "least_direct_gap_with_spin_orbit_eV": 1.49, "dimensions_of_bonding": 3, "is_polar": false, "nearest_neighbours_Å": {"Hf–O": 2.01, "Nb–O": 2.04}, "neighbours": {"Hf": "6 O (3 at 2.01 and 3 at 2.18 Å) [HfO₆ octahedron, angles 78 to 102°]", "Nb": "5 O at 2.04 to 2.30 Å and 4 Nb (2 at 2.78 and 2 at 2.83 Å) [distorted NbO₅ square pyramid]", "O1": "3 Nb (1 at 2.11, 1 at 2.13 and 1 at 2.30 Å) and 1 Hf at 2.18 Å", "O2": "1 Hf at 2.01 Å and 2 Nb at 2.04 and 2.10 Å"}, "shortest_distances_of_other_pairs_Å": {"Hf–Nb": 3.31}, "lowest_mixture_of_other_formulas": [{"formula": "Nb2O3", "space_group": "R-3", "share_of_atoms": 0.5, "formation_energy_eV_per_atom": -2.586, "structure_is_by_analogy": true}, {"formula": "HfO2", "space_group": "P2_1/c", "share_of_atoms": 0.3, "formation_energy_eV_per_atom": -3.802, "structure_is_from": "the Materials Project"}, {"formula": "NbO", "space_group": "Pm-3m", "share_of_atoms": 0.2, "formation_energy_eV_per_atom": -2.218, "structure_is_from": "the Materials Project"}], "energy_above_that_mixture_meV_per_atom": -16}, "notes_on_the_results": {"notes": ["Through its 6 O, Hf shares edges with 6 Nb, and corners with 3 Nb. Through its 5 O, Nb shares edges with 2 Hf and 1 Nb, and corners with 1 Hf and 6 Nb (Nb–O–Nb 84 to 162°).", "The relaxed crystal is itself among the listed phases, one built by analogy with a form of TiNb₃O₆.", "No lower state came from starting with parallel or opposed spins.", "The band gap is indirect, from Γ to the zone-boundary point k = (0, 0.5, 1). The least direct gap lies at a point near k = (0.09, 0.18, 1.43). Here k is in the reciprocal axes of the conventional cell."]}, "run_times": {"relaxation_and_ground_state": ["The learned potential PET-MAD, first guess at the structure, which DFT may not use (20 atoms): 18 s on 4 vCPUs (AMD EPYC).", "r²SCAN single point, 3 runs (20 atoms): from 6 s (3×3×3 k-mesh, light settings) to 17 s (50 k-points, spin-polarised) on 4 vCPUs, summing to 36 s.", "r²SCAN single point, 2 runs (20 atoms): 5 s (162 k-points) and 11 s (3×3×3 k-mesh, spin-polarised, light settings) on 16 vCPUs (AMD EPYC).", "r²SCAN relaxation (20 atoms, 50 k-points, 7 steps): 8 s on 16 vCPUs (AMD EPYC).", "r²SCAN single point with band energies, 2 runs (20 atoms, 50 k-points): 8 s (bands at 40 k-points) and 10 s (bands at 53 k-points) on 16 vCPUs (AMD EPYC).", "r²SCAN single point with band energies (20 atoms, 50 k-points, bands at 15 k-points): 12 s on 4 vCPUs (AMD EPYC).", "r²SCAN+SOC single point with band energies (20 atoms, 3×3×3 k-mesh, bands at 10 k-points): 15 s on 16 vCPUs (AMD EPYC).", "Together these used 20 vCPU-minutes."]}}